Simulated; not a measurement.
{"material": "amorphous W₅₉Mo₃₃Ta₈", "nominal_atomic_percent": {"Mo": 33.0, "Ta": 8.0, "W": 59.0}, "how_its_cells_were_made": "The learned potential PET-MAD-S 1.6 cooled 6 melts of about 100 atoms (starting temperature 2900 to 3300 K) at 74 to 230 K/ps, with its pressure corrected to DFT's, to 45% of their starting temperature, and then to 300 K in a few ps. VASP, in r²SCAN at one k-point, without spin, then relaxed each glass's atoms and volume at 0 K. So fast a quench leaves more disorder than a real glass has, and the composition may really crystallise or unmix.", "remarks": ["Some of these results are doubtful; see the notes after them."], "cells": 5, "density": {"method": "The volume that VASP's r²SCAN gave after the learned potential's quench.", "known_error": "Against 31 measured amorphous metals it was 3% high on average, and its root-mean-square error in a change was 9%.", "g_per_cm3": 15.5}, "resistivity": {"method": "Calculated by the Kubo–Greenwood formula, in r²SCAN without spin, by our plane-wave PAW DFT code, at 500 eV on a shifted 3×3×3 mesh. The formula's delta function is broadened to a half-width of 0.1 eV at 1/e of its height. The cells' conductivities are averaged over the axes and then over the cells. The structure is VASP's relaxed one, with no thermal motion, so the temperature enters only by the Fermi function. Spin–orbit coupling, localisation beyond the cell, and a real sample's impurities, voids and surfaces are left out.", "known_error": "It narrowly missed our bar on 93 measured amorphous metals with under 40% of Mn, Fe and Co. It was about 10% low on average, and the root-mean-square error of the logarithm was 26% (32% among films), against 53% for one constant. By a split made afterwards, the 71 that are based on transition metals give 21% against 28%, with 83% of clearly different pairs in the right order, where our bar is 85%. All ten that measure over 300 µΩ cm came out at 0.4 to 0.7 of that. Only one of the 93 held nitrogen, and none was a boride or phosphide of an early transition metal.", "numerical_tests": "In tests on other cells, a 4×4×4 mesh moved seven resistivities by −2 to +7%. In PBEsol, 200 atoms moved three glasses' by about 1%, and raised a better conductor's by 19%. Our own sum on VASP's matrix elements agreed within 3% in three cells, in r²SCAN and PBEsol.", "cautions": ["Some of these results are doubtful; see the notes after them."], "at_300_k_microohm_cm": 126.0, "its_standard_error_over_the_cells": 3.0, "by_cell_microohm_cm": {"1": 131.0, "2": 119.0, "3": 120.0, "4": 129.0, "5": 134.0}, "at_other_broadenings_microohm_cm": {"0.05 eV": 130.0, "0.2 eV": 123.0, "0.4 eV": 118.0}, "notes_on_the_results": {"cautions": ["In cell 2, Bragg reflections are stronger than in most of our glasses, and such partial order can lower the resistivity.", "In cell 4, the program found no broadening at which the conductivity is level at 300 K.", "Among the checked alloys that were calculated at 100 to 200 µΩ cm, one constant did as well as this method (22%), so a small difference from another such alloy may not be real."]}}, "thermal_conductivity": {"method": "The electrons' part is from the same Kubo–Greenwood sums, in r²SCAN without spin, by our plane-wave PAW DFT code. The vibrations' part is by the harmonic theory of Allen and Feldman, in r²SCAN without spin, by our plane-wave PAW DFT code. That relaxed the atoms of cells 1 and 2 again, and found the force constants by perturbation theory, at 500 eV and Γ with the levels smeared by 0.2 eV. They were interpolated to 4×4×4 wavevectors, and the theory's delta function was given a standard deviation of 0.47 to 0.48 meV. The structure is frozen at every temperature. Anharmonicity and the long free paths of sound waves are left out.", "known_error": "It failed our check on 17 totals from laboratories, with a root-mean-square error of the logarithm of 44%, against 42% for a guess from one resistivity for all. Without one paper's three Fe–Sn films, whose values are indirect, those are 27 and 39%. By a split made afterwards, the seven non-magnetic ones, all bulk glasses of Zr or Pd, give 9 and 15%, but are too few to judge by. The electrons' part has the resistivity's error. In five non-magnetic glasses the vibrations' part was 0.4 to 0.8 of what the measured total leaves after the Wiedemann–Franz law. Only room temperature was compared.", "total_at_300_k_w_per_m_k": 6.46, "electrons_part_at_300_k_w_per_m_k": 5.86, "their_lorenz_number_v2_per_k2": 2.47e-08, "vibrations_part_at_300_k_w_per_m_k": 0.6, "total_by_temperature_w_per_m_k": {"100 K": 2.42, "150 K": 3.45, "200 K": 4.46, "250 K": 5.46, "300 K": 6.46, "400 K": 8.47, "500 K": 10.5, "600 K": 12.5}}, "thermopower": {"method": "The same Kubo–Greenwood sums, in r²SCAN without spin, by our plane-wave PAW DFT code.", "known_error": "It isn't converged in the mesh or the broadening, and halving or doubling that flipped its sign in about a third of 270 alloys. In three papers' nine glasses, eight of them based on Ca or Ga, its sign was right, and its root-mean-square error was 4 µV/K, against 6 for guessing zero. It didn't follow their changes with composition.", "at_300_k_microvolt_per_k": 2.3, "its_standard_error_over_the_cells": 1.0, "at_other_broadenings_microvolt_per_k": {"0.05 eV": 5.1, "0.2 eV": 0.9}}, "density_of_states": {"method": "Our sums over the same levels, in r²SCAN without spin, by our plane-wave PAW DFT code, each broadened by exp(−x²/s²) with s = 0.15 eV, and counting both spins.", "known_error": "It wasn't checked against measurements. A measured Sommerfeld coefficient is larger than the bare one, by the electrons' coupling to vibrations and spins.", "at_the_fermi_level_per_ev_and_atom": 0.74, "bare_sommerfeld_coefficient_mj_per_k2_and_mole_of_atoms": 1.7, "by_depth_below_the_fermi_level_per_ev_and_atom": {"0.5 eV": 0.88, "1 eV": 0.96, "1.5 eV": 1.06, "2 eV": 1.2, "2.5 eV": 1.33, "3 eV": 1.34, "3.5 eV": 1.01, "4 eV": 0.73, "4.5 eV": 0.84, "5 eV": 0.89, "5.5 eV": 0.58, "6 eV": 0.23, "6.5 eV": 0.16, "7 eV": 0.09, "7.5 eV": 0.09, "8 eV": 0.05}}, "thermodynamics": {"method": "Our harmonic sums over the modes of cells 1 and 2, in r²SCAN without spin, by our plane-wave PAW DFT code, at constant volume and with no part for electrons or spins.", "known_error": "They weren't checked against measurements. They leave out anharmonicity, expansion, the glass transition and the configurational entropy.", "heat_capacity_j_per_g_k": {"100 K": 0.112, "150 K": 0.135, "200 K": 0.146, "250 K": 0.151, "300 K": 0.154, "400 K": 0.157, "500 K": 0.159, "600 K": 0.159}, "vibrational_entropy_at_300_k_j_per_k_and_mole_of_atoms": 36.6, "zero_point_energy_mev_per_atom": 27.3}, "notes_on_the_results": {"remarks": ["5 of the 6 melts showed Bragg peaks at first, and ended amorphous only when cooled again, faster.", "1 of the 6 melts ended with crystallites or stacked layers, and is left out."]}, "run_times": ["r²SCAN ground state and Kubo–Greenwood sums in our DFT code, 5 runs (100 atoms): 239 to 393 s each on 16 vCPUs (AMD EPYC).", "r²SCAN relaxation, perturbation theory and Allen–Feldman sums in our DFT code, 2 runs (100 atoms): 764 to 857 s each on 16 vCPUs (AMD EPYC)."]}